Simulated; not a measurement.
{"formula": "Ta2PdS6", "space_group": "C2/m", "property": "point defect", "of": {"defect": "interstitial H"}, "method": {"name": "r²SCAN+rVV10 supercell at one k-point, searched from several starting structures in PBEsol, corrected for its size, and set against HSE06's band edges", "program": "VASP 6.6.1, with our DFT code for the band edges and the permittivity, and pydefect 0.10.1 for the correction", "known_error": "Hydrogen's levels were 0.07 eV from measured ones on average in eight semiconductors; formation energies were 0.5 eV off for Schottky and Frenkel pairs, nearly all in halides, and a like calculation of neutral oxygen vacancies was 0.8 eV off; those tests had no host whose gap r²SCAN closes."}, "notes": ["Charges from +1 to −1 were calculated, in a supercell of 54 atoms whose images lie 9.8 Å apart. There, at one mean-value k-point, away from Γ, VASP relaxed eleven defect structures with PBEsol, and then, with r²SCAN+rVV10, the best at each charge that the defect held. A relaxation stops, often at its first step in the second functional, once it is predicted to gain under 4 meV more in the first or 8 meV in the second, and that gain is counted. One that runs out of steps may have up to 50 meV left. The size correction (after Kumagai and Oba) uses a static permittivity of 6 to 62 by axis, from our DFT code's perturbation theory with r²SCAN. That functional gives this crystal next to no gap, so the permittivity is a rough one, from a coarse k-mesh that avoids the points of high symmetry, and with the response to a field in HSE06.", "This method can miss carriers that trap themselves on low-spin Co in its oxides, so it may miss one on Pd here, and a shallow level may in truth be deep.", "H₂ is taken as no richer than at 1000 K and 1 bar, and all else is at 0 K. Steam and hydrogen's other gaseous compounds are counted only as solids at 0 K, so in a crystal that hydrogen reduces easily the true formation energy is higher.", "The values leave out spin–orbit coupling."], "caution": "Some of these results are doubtful; see the notes after them.", "structure": {"cell": {"a": 11.893, "b": 3.278, "c": 9.992, "beta": 115.71}, "sites": [["Pd", "2a", 0, 0, 0], ["Ta", "4i", 0.3151, 0, 0.7059], ["S", "4i", 0.0128, 0, 0.241], ["S", "4i", 0.2172, 0, 0.1277], ["S", "4i", 0.3397, 0, 0.4592]], "relaxed_in": "r²SCAN+rVV10", "starting_structure": "a measured one from the Crystallography Open Database"}, "values": {"host_band_gap_eV": 0.3, "stable_charges": [1, 0], "transition_levels": [{"charges": "+1/0", "above_valence_band_eV": 0.29, "below_conduction_band_eV": 0.02, "kind": "shallow donor"}], "formation_energy_with_fermi_level_at_valence_band_top_eV": {"+1": 0.62, "0": 0.91, "-1": 1.95}, "formation_energy_with_fermi_level_in_mid_gap_eV": 0.77, "growth_for_these_energies": {"favours_the_defect": "most", "chemical_potentials_from_elements_at_0_K_eV": {"H": -0.71}, "in_equilibrium_with": ["H₂ gas at 1000 K and 1 bar"]}}, "ground_state": {"method": "r²SCAN+rVV10", "program": "our DFT code", "energy_above_hull_meV_per_atom": 0, "magnetic_order": "none"}, "notes_on_the_results": {"notes": ["Aligned by the mean electrostatic potential, HSE06's valence-band top lies 0.30 eV below r²SCAN+rVV10's, and its conduction-band bottom 0.09 eV above r²SCAN+rVV10's, whose bands overlap by 0.08 eV with the supercell's settings. Since its bands meet or nearly do, r²SCAN+rVV10's edges needn't be the same states as HSE06's, so whatever rests on them is rough. Unless it is said below, a deep level stays put while those edges move, so its depth changes by that edge's shift.", "The level (+1/0) is shallow: no deeper state of its electron was found by a search that began in PBEsol, and a hydrogen-like model with a calculated band mass of 0.39 free-electron masses binds it by roughly 0.017 eV. No negative state was found to be stable in the gap (though the crossing (+1/−1) lies only 0.36 eV inside the conduction band).", "At a charge of +1, it has 1 S at 1.40 Å.", "At a charge of −1 it or the atoms near it can rearrange, but the best such structure that was found misses being stable by 0.73 eV where it comes nearest: it has 2 Pd at 1.71 Å.", "Only its likeliest places were calculated, so a lower one may have been missed. With so narrow a gap in r²SCAN the bands are far from parabolic, so the band mass is rough, and so is a shallow level's depth. Only the nearest neighbours are listed, so longer bonds may be left out.", "The remaining notes are on the crystal's structure and ground state.", "The ground state's bands, in r²SCAN+rVV10, touch or overlap only slightly, and that functional can close a real gap."]}, "run_times": {"this_property": ["Our DFT code, r²SCAN single point (9 atoms, 54 k-points): 6 s on 4 vCPUs (AMD EPYC).", "Our DFT code, r²SCAN single point (9 atoms, 525 k-points): 9 s on 16 vCPUs (AMD EPYC).", "Our DFT code, r²SCAN single point with band energies, 3 runs (9 atoms, 288 k-points): from 7 s (bands at 63 k-points) to 29 s (bands at 1,215 k-points) on 16 vCPUs, summing to 50 s.", "Our DFT code, r²SCAN single point with band energies (9 atoms, 288 k-points, bands at 25 k-points): 15 s on 4 vCPUs (AMD EPYC).", "Our DFT code, HSE06 single point with band energies, 3 runs (9 atoms, 108 k-points): from 2.1 min (bands at 6 k-points) to 2.4 min (bands at 11 k-points) on 16 vCPUs (AMD EPYC), summing to 6.8 min.", "Our DFT code, HSE06 single point (9 atoms, 108 k-points): 93 s on 16 vCPUs (AMD EPYC).", "Our DFT code, r²SCAN single point with band energies (9 atoms, 108 k-points, bands at 4 k-points): 9 s on 4 vCPUs (AMD EPYC).", "Our DFT code, r²SCAN DFPT permittivity and Born charges with their ground state, stopped by an error (9 atoms, 54 k-points): 68 s on 16 vCPUs (AMD EPYC).", "Our DFT code, HSE06 DFPT permittivity and Born charges with their ground state (9 atoms, 54 k-points): 29 min on 16 vCPUs (AMD EPYC).", "Our DFT code, r²SCAN DFPT Γ-point phonons with their ground state (9 atoms, 54 k-points): 3.5 min on 16 vCPUs (AMD EPYC).", "pydefect, finite-size charge corrections, 11 runs: 2 to 3 s each on 4 vCPUs, summing to 27 s.", "Its runs, timed or not, include those on the perfect crystal, and any on an element, but not those behind its hull of competing phases."]}}